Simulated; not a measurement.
{"property": "core-level binding energies and their shifts (XPS)", "surface": "fluorinated monoclinic HfO₂(-111), with 18.3 F per nm²", "species": "Hhfac (hexafluoroacetylacetone (enol)), adsorbed whole. 1 of its O is bonded to 1 Hf of the surface. It donates 1 hydrogen bond. Within the slab 1 Hf–F bond opened.", "structure_from": "r²SCAN+rVV10 in our DFT code relaxed it, after a search with a learned potential. It's a structure in which the adsorbate stays whole, but not the lowest.", "series": ["Core levels after adsorption of the β-diketones on fluorinated monoclinic HfO₂(-111), with 18.3 F per nm², changing the end groups", "Core levels after adsorption of Hhfac on fluorinated crystalline oxides, changing the oxide", "Core levels after adsorption of Hhfac on monoclinic HfO₂(-111), changing how the surface is ended"], "slab": "The slab was cut from the bulk crystal, with 3 trilayers, of which the lowest is held. Some of the top layer's O were each exchanged for two F, at places that were sought with the learned potential PET-MAD and ranked in r²SCAN+rVV10. That layer is an oxyfluoride, with about a quarter of the F below the surface. Its back has the same ending, which is held too. Here its cell has 54 F, 36 Hf, 50 O, 5 C and 2 H in all, on 1.31 nm², which makes 0.76 of the added species per nm². The clean face is metastable, as a rearranged form of a slab of 132 atoms lies about 2.0 eV lower in r²SCAN+rVV10.", "definition": "A binding energy is the energy that takes one electron out of that atom's core shell, with the other electrons relaxed and the nuclei held, as in the main line of an X-ray photoelectron spectrum (XPS). It counts from the clean face's vacuum level, with the substrate's own lines held where they are on the clean face, as spectra are aligned in practice. A measured spectrum counts from the sample's Fermi level, and so lies several eV lower, so it's the distances between the lines here, the substrate's included, that compare with one. A shift is this line less the other, so that a positive one is a higher binding energy. Its initial-state part is the change in the depth of the shell's Kohn–Sham level without a hole, and its final-state part is the rest, which is negative where the hole is better screened. Satellites, multiplets and vibrations are left out.", "method": "Plane-wave PAW DFT in VASP 6.6.1, in r²SCAN, HSE06 and PBEsol, all on that one structure, with a cutoff of 450 eV, real-space projectors, Gaussian smearing of 0.05 eV, the Γ point, and the Coulomb kernel cut off across the vacuum. The PAW files are F, Hf_sv_GW, O, C and H. Each energy is the difference of two self-consistent total energies, with and without the hole (ΔSCF). The hole is spherical and has no spin, and the rest of the core is frozen. The runs have no spin. The electron leaves the slab. Our own classical correction turns the thin slab, with a hole in every cell, into a thick solid with one hole. It treats the hole as a charge in a layered dielectric (after Komsa and Pasquarello, Phys. Rev. Lett. 110, 095505, 2013), whose permittivity is the slab's own answer to a field in r²SCAN. With a hole the bands' fillings are held, with few or no empty bands, so VASP's warnings of too few bands and of their order are expected. The energy is minimised until a step gains under 3 meV, or for at most 16 steps (twice, if those still gain over 30), in PBEsol from the ground state's orbitals, and then in each other functional from the last one's. That aims at the state which grows out of the ground state, though where the hole pulls an empty level down, electrons can drift into it. Charges are Bader's, from critic2, and count the hole's own. They're only a rough guide to a shift, since a hole makes its atom's basin swell, and the border between two atoms of one element moves easily. So a species' gain of Bader electrons overstates what the hole draws from the slab, most of all where its atom is bonded to the surface. A bond here is a distance within about 0.4 Å of the sum of two covalent radii.", "scale": "The calculation gives only differences, so each functional is made to match one measured line of each element, which no shift depends on: O 1s at 539.9 eV in H2O gas (as given by Ozaki et al., 2016); F 1s at 694.31 eV in HF gas (as given by Beach, 1985); C 1s at 290.84 eV in CH4 gas (as given by Wang and Chong, 2025); Hf 4f7/2 at 14.2 eV from the Fermi level in hafnium (as given by the X-Ray Data Booklet), with HSE06 made to match r²SCAN on HfCl4 gas instead. ", "known_errors": "Our lab check was on OH, water and small molecules on oxides, half of them on TiO₂. r²SCAN missed 14 measured shifts between two lines of one element in one sample by 0.30 eV on average, or 11% of their mean size (HSE06 by 0.31 eV and PBEsol by 0.29 eV), and by 1.1 at most, and had the right sign in 14 of the 14 of 0.2 eV or more. It missed 4 distances between lines of unlike elements by 0.34 eV on average, or 0.16% (HSE06 by 0.26 eV and PBEsol by 0.53 eV), and by 0.5 at most. That met our own marks. It had no case like this one, with such a species on this sort of substrate, so these values' errors may be larger. A transition metal's own line in a compound is less sure: r²SCAN missed 6 measured shifts of Ti, Cr, Fe and Co between gases by 0.45 eV on average, or 18% (HSE06 by 0.30 eV). The scale of Hf is set in a metallic crystal, and carries over to other materials less well. On such scales r²SCAN's binding energies of gases were off from measurements by -0.1 to +0.1 eV for Sn, -1.2 to -0.3 eV for Ti, -1.1 to -0.3 eV for Cr, +0.3 to +0.4 eV for Fe and +0.2 to +0.9 eV for Co (at most 0.3%), and no other element was tested. A distance between such a line and another element's has that error too, and shifts between like compounds should be surer. On the molecules by which we chose the PAW files, r²SCAN's shifts differed on average from those of all-electron PySCF, whose whole core relaxes, by 0.03 eV for O (2%; 8 molecules; 0.05 eV in the final-state part alone), 0.03 eV for F (3%; 8 molecules; 0.01 eV in the final-state part alone), 0.05 eV for C (1%; 10 molecules; 0.03 eV in the final-state part alone) and 0.04 eV for Hf (2%; 3 molecules; 0.25 eV in the final-state part alone). In tests on a few insulators and semiconductors, a line moved by 0.03 eV on average and 0.16 at most with the holes twice as far apart, at the same coverage (21 holes, in PBEsol); by 0.03 eV on average and 0.10 at most with a thicker slab (9 holes, in PBEsol); by 0.01 eV on average and 0.08 at most with a finer k-mesh (15 holes, in PBEsol); by 0.03 eV on average and 0.13 at most with a cutoff of 600 eV and exact projectors (9 holes, in r²SCAN). Between our thin slabs of one compound, the distance of the substrate's own lines from each other varies by up to about 0.4 eV (0.7 in SrTiO₃). No shift of a surface species from a free molecule was checked against measurements, and such a one also has the error of the face's vacuum level. The lines are for this coverage, and include the field of the species in the other cells. In three PBEsol tests outside metals, a quarter of the coverage moved a line by 0.14 to 0.37 eV, or 14 to 27% of the species' change to the vacuum level. A line also depends on its structure: bonds 0.02 Å shorter moved one molecule's Hf 4f by 0.22 eV.", "substrate": {"about": "Its own lines are of a hole on one atom near the clean slab's middle, which is only 5 Å under its outermost atoms, moved by their initial-state shifts to the mean of that element's atoms there.", "binding_energy_eV": {"Hf 4f7/2": {"r²SCAN": 23.8, "HSE06": 23.9, "PBEsol": 23.3}, "O 1s": {"r²SCAN": 537.84, "HSE06": 537.95, "PBEsol": 537.83}}, "standard_deviation_of_those_atoms'_levels_in_r²SCAN_eV": {"Hf": 0.08, "O": 0.21}, "electronic_permittivity_in_the_slab's_middle_in_r²SCAN": 4.4, "change_of_the_vacuum_level_from_the_clean_face's_in_r²SCAN_eV": -0.58}, "lines": [{"line": "O 1s", "atom": "O1", "which_is": "O in Hhfac, bonded to C, and to Hf of the surface", "atoms_like_it_with_itself": 1, "bond_lengths_ang": {"C": [1.25], "surface Hf": [2.29]}, "hydrogen_bonds": ["accepted from O, 2.29 Å from the H"], "height_over_the_clean_face's_outermost_heavy_atom_ang": 0.1, "binding_energy_eV": {"r²SCAN": 539.1, "HSE06": 539.11, "PBEsol": 539.03}, "shifts": [{"from": "the substrate's own line", "eV": {"r²SCAN": 1.26, "HSE06": 1.17, "PBEsol": 1.2}, "initial-state_part_in_r²SCAN_eV": 0.58, "final-state_part_in_r²SCAN_eV": 0.68}, {"from": "free Hhfac's O bonded to C", "eV": {"r²SCAN": 0.19, "HSE06": 0.2, "PBEsol": 0.09}, "initial-state_part_in_r²SCAN_eV": 1.41, "final-state_part_in_r²SCAN_eV": -1.22}], "in_r²SCAN": {"bader_charge_without_and_with_the_hole_e": [-1.21, -0.73], "species'_gain_of_bader_electrons_with_the_hole": 0.12, "correction_for_the_hole's_images_already_included_eV": 2.79}}, {"line": "F 1s", "atom": "F2", "which_is": "F in Hhfac, bonded to C", "atoms_like_it_with_itself": 6, "bond_lengths_ang": {"C": [1.33]}, "height_over_the_clean_face's_outermost_heavy_atom_ang": 2.2, "binding_energy_eV": {"r²SCAN": 694.38, "HSE06": 694.44, "PBEsol": 694.29}, "shifts": [{"from": "free Hhfac's F bonded to C (the mean of 6 such atoms, at 694.49 eV in r²SCAN, which lie from 694.41 to 694.63)", "eV": {"r²SCAN": -0.1, "HSE06": -0.09, "PBEsol": -0.16}, "initial-state_part_in_r²SCAN_eV": 0.7, "final-state_part_in_r²SCAN_eV": -0.8}], "in_r²SCAN": {"bader_charge_without_and_with_the_hole_e": [-0.64, 0.08], "species'_gain_of_bader_electrons_with_the_hole": 0.05, "range_of_the_like_atoms'_initial-state_shifts_from_this_one_eV": [-0.01, 0.14], "correction_for_the_hole's_images_already_included_eV": 3.03}}, {"line": "C 1s", "atom": "C3", "which_is": "C in Hhfac, bonded to O and 2 C", "atoms_like_it_with_itself": 2, "bond_lengths_ang": {"O": [1.29], "C": [1.37, 1.53]}, "height_over_the_clean_face's_outermost_heavy_atom_ang": 2.0, "binding_energy_eV": {"r²SCAN": 294.42, "HSE06": 294.64, "PBEsol": 294.27}, "shifts": [{"from": "free Hhfac's C bonded to O and 2 C (the one at 294.33 eV in r²SCAN, 1.31, 1.36 and 1.52 Å from its heavy neighbours)", "eV": {"r²SCAN": 0.09, "HSE06": 0.16, "PBEsol": 0.0}, "initial-state_part_in_r²SCAN_eV": 1.21, "final-state_part_in_r²SCAN_eV": -1.12}], "in_r²SCAN": {"bader_charge_without_and_with_the_hole_e": [0.64, -0.35], "species'_gain_of_bader_electrons_with_the_hole": 0.1, "range_of_the_like_atoms'_initial-state_shifts_from_this_one_eV": [0.0, 0.15], "correction_for_the_hole's_images_already_included_eV": 2.91}}, {"line": "O 1s", "atom": "O4", "which_is": "O in Hhfac, bonded to H and C", "atoms_like_it_with_itself": 1, "bond_lengths_ang": {"H": [0.99], "C": [1.29]}, "hydrogen_bonds": ["donated to F, 1.71 Å from the H", "donated to O, 2.29 Å from the H"], "height_over_the_clean_face's_outermost_heavy_atom_ang": 1.2, "binding_energy_eV": {"r²SCAN": 540.58, "HSE06": 540.58, "PBEsol": 540.47}, "shifts": [{"from": "the substrate's own line", "eV": {"r²SCAN": 2.75, "HSE06": 2.63, "PBEsol": 2.64}, "initial-state_part_in_r²SCAN_eV": 1.43, "final-state_part_in_r²SCAN_eV": 1.32}, {"from": "free Hhfac's O bonded to H and C", "eV": {"r²SCAN": 0.15, "HSE06": 0.17, "PBEsol": 0.07}, "initial-state_part_in_r²SCAN_eV": 1.25, "final-state_part_in_r²SCAN_eV": -1.1}], "in_r²SCAN": {"bader_charge_without_and_with_the_hole_e": [-1.22, -0.76], "species'_gain_of_bader_electrons_with_the_hole": 0.09, "correction_for_the_hole's_images_already_included_eV": 2.85}}, {"line": "C 1s", "atom": "C5", "which_is": "C in Hhfac, bonded to 3 F and C", "atoms_like_it_with_itself": 2, "bond_lengths_ang": {"F": [1.32, 1.34, 1.34], "C": [1.55]}, "height_over_the_clean_face's_outermost_heavy_atom_ang": 1.8, "binding_energy_eV": {"r²SCAN": 298.67, "HSE06": 298.98, "PBEsol": 298.39}, "shifts": [{"from": "free Hhfac's C bonded to 3 F and C (the one at 298.76 eV in r²SCAN, 1.32, 1.34, 1.35 and 1.54 Å from its heavy neighbours)", "eV": {"r²SCAN": -0.08, "HSE06": -0.07, "PBEsol": -0.16}, "initial-state_part_in_r²SCAN_eV": 0.9, "final-state_part_in_r²SCAN_eV": -0.98}], "in_r²SCAN": {"bader_charge_without_and_with_the_hole_e": [1.9, 0.94], "species'_gain_of_bader_electrons_with_the_hole": 0.07, "range_of_the_like_atoms'_initial-state_shifts_from_this_one_eV": [0.0, 0.14], "correction_for_the_hole's_images_already_included_eV": 2.91}}, {"line": "C 1s", "atom": "C6", "which_is": "C in Hhfac, bonded to H and 2 C", "atoms_like_it_with_itself": 1, "bond_lengths_ang": {"H": [1.08], "C": [1.37, 1.41]}, "height_over_the_clean_face's_outermost_heavy_atom_ang": 2.2, "binding_energy_eV": {"r²SCAN": 291.77, "HSE06": 291.83, "PBEsol": 291.72}, "shifts": [{"from": "free Hhfac's C bonded to H and 2 C", "eV": {"r²SCAN": -0.02, "HSE06": 0.0, "PBEsol": -0.09}, "initial-state_part_in_r²SCAN_eV": 1.0, "final-state_part_in_r²SCAN_eV": -1.02}], "in_r²SCAN": {"bader_charge_without_and_with_the_hole_e": [0.24, -1.23], "species'_gain_of_bader_electrons_with_the_hole": 0.09, "correction_for_the_hole's_images_already_included_eV": 2.93}}, {"line": "Hf 4f7/2", "atom": "Hf7", "which_is": "surface Hf bonded to 3 O and 4 F, and to O of the species", "atoms_like_it_with_itself": 1, "bond_lengths_ang": {"O": [1.95, 2.07, 2.29], "F": [2.05, 2.06, 2.12, 2.43], "species O": [2.29]}, "height_over_the_clean_face's_outermost_heavy_atom_ang": -2.1, "binding_energy_eV": {"r²SCAN": 24.91, "HSE06": 25.06, "PBEsol": 24.33}, "shifts": [{"from": "the substrate's own line", "eV": {"r²SCAN": 1.1, "HSE06": 1.16, "PBEsol": 1.04}, "initial-state_part_in_r²SCAN_eV": 0.91, "final-state_part_in_r²SCAN_eV": 0.19}], "in_r²SCAN": {"bader_charge_without_and_with_the_hole_e": [2.74, 2.91], "correction_for_the_hole's_images_already_included_eV": 2.42}}, {"line": "F 1s", "atom": "F8", "which_is": "surface F bonded to Hf", "atoms_like_it_with_itself": 1, "bond_lengths_ang": {"Hf": [1.92]}, "height_over_the_clean_face's_outermost_heavy_atom_ang": -0.5, "binding_energy_eV": {"r²SCAN": 691.2, "HSE06": 691.2, "PBEsol": 691.1}, "in_r²SCAN": {"bader_charge_without_and_with_the_hole_e": [-0.68, 0.04], "correction_for_the_hole's_images_already_included_eV": 2.47}}, {"line": "Hf 4f7/2", "atom": "Hf9", "which_is": "surface Hf bonded to 4 F and 4 O", "atoms_like_it_with_itself": 1, "bond_lengths_ang": {"F": [1.93, 2.06, 2.19, 2.21], "O": [2.09, 2.13, 2.25, 2.39]}, "height_over_the_clean_face's_outermost_heavy_atom_ang": -2.2, "binding_energy_eV": {"r²SCAN": 24.91, "HSE06": 25.03, "PBEsol": 24.34}, "shifts": [{"from": "the substrate's own line", "eV": {"r²SCAN": 1.11, "HSE06": 1.13, "PBEsol": 1.05}, "initial-state_part_in_r²SCAN_eV": 0.81, "final-state_part_in_r²SCAN_eV": 0.3}], "in_r²SCAN": {"bader_charge_without_and_with_the_hole_e": [2.75, 2.94], "correction_for_the_hole's_images_already_included_eV": 2.37}}], "agreement_of_the_functionals": {"shifts_whose_sign_they_agree_on": 4, "shifts_whose_sign_they_disagree_on": 0, "other_shifts_within_0.1_eV_of_zero_in_one_or_more": 6, "their_mean_span": "0.10 eV, or 15% of the shifts' mean size"}, "clean_face's_top_atoms'_binding_energies_in_r²SCAN_eV": ["F bonded to Hf, 0.0 Å deep: 690.96", "Hf bonded to 5 F and 3 O, 1.8 Å deep: 24.59", "O bonded to 3 Hf, 1.9 Å deep: 538.40", "F bonded to 2 Hf, 0.9 Å deep: 692.22", "F bonded to 3 Hf, 1.4 Å deep: 693.89", "Hf bonded to 5 F and 4 O, 2.1 Å deep: 25.17", "Hf bonded to 3 O and 4 F, 2.2 Å deep: 24.73", "Hf bonded to 3 F and 4 O, 2.7 Å deep: 24.60"], "structure": {"about": "In Å, with z along the outward normal. The atoms with lines are numbered, and the rest of the species and the slab's nearest atoms follow.", "cell_ang": [[11.87, 0.0, 0.0], [-4.945, 11.033, 0.0], [0.0, 0.0, 25.0]], "atoms": ["O1 0.00 0.00 0.00", "F2 -2.99 -3.31 2.10", "C3 -1.74 -1.34 1.92", "O4 -2.59 -0.82 1.09", "C5 1.78 0.03 1.66", "C6 -0.41 -1.10 2.06", "Hf7 0.58 -0.27 -2.20", "F8 -4.20 3.24 -0.61", "Hf9 -1.90 2.04 -2.35", "C 0.36 -0.36 1.14", "C -2.46 -2.33 2.84", "F -1.62 -2.87 3.72", "F -3.44 -1.72 3.50", "F 2.58 -1.04 1.68", "F 2.32 0.98 0.92", "F 1.67 0.48 2.92", "H 0.09 -1.51 2.92", "H -2.23 -0.13 0.48", "F -2.29 1.11 -0.70", "Hf -5.14 3.43 -2.27", "O 0.14 1.63 -2.13", "F 2.11 -0.88 -0.98", "F -0.62 -1.85 -1.67", "F -1.17 3.46 -1.03", "O 0.51 -0.70 -4.22", "F 2.50 0.21 -2.97", "O -1.54 0.04 -3.01", "F -3.11 3.81 -2.78", "F -4.03 1.45 -2.50", "O -2.27 2.02 -4.56", "O -0.66 3.83 -3.34", "F 1.63 -2.41 -2.65", "F -3.57 -1.40 -1.27", "F 2.68 2.29 -1.28", "F -6.35 1.92 -1.57", "F -4.97 0.28 -0.11", "O -5.56 5.33 -1.97", "F -2.90 6.01 -1.25", "F -7.35 -0.26 -0.99", "Hf 0.94 3.47 -1.89", "F 3.68 -2.89 -0.75", "F 1.24 3.91 -0.08"]}, "run_times": ["the ground state of a slab in VASP, in PBEsol and then r²SCAN and then HSE06, with its answer to a field (147 atoms): 5,345 s on 16 vCPUs (Intel Xeon).", "a core hole of a slab in VASP, in PBEsol and then r²SCAN and then HSE06, 9 runs (147 atoms): 2,149 to 4,067 s each on 16 vCPUs (AMD EPYC, Intel Xeon)."]}